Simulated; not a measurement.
{"material": "amorphous CaHfO₃ on 4H-SiC", "family": "amorphous insulators on GaN and silicon carbide", "design": {"channel": "4H-SiC", "host": "Ca", "guest": "Hf", "share": 0.5, "nitrogen": 0}, "what": "one periodic stack of amorphous CaHfO₃ and 4H-SiC(0001), with two interfaces", "formula": "Ca19Hf19C120H24O69Si120", "method": "Quenched from the melt with the learned potential PET-MAD, and partly relaxed in r²SCAN with the channel's inner planes held. The barriers use this stack's line-up, HSE06 edges for the channel, and dielectric-dependent PBE0 edges for the vibrating glass. The channel is two mirrored halves, whose backs are capped with hydrogen and face each other across a gap.", "check_against_measurements": {"summary": "Barriers for holes were compared with 18 photoemission values from three groups, mostly of simple oxides on GaN. A change of insulator within one group's values was 0.63 eV off, against 1.03 eV for predicting no change, but among the metal oxides alone it was hardly better than predicting no change. Barriers for electrons failed the same check (1.6 eV off, no better than no change), and oxynitrides, the interface's own dipole and the other properties are unchecked.", "properties": {"barrier for holes": {"bar": "missed, with an error in a change of 0.63 eV, where 0.5 was allowed and predicting no change gives 1.03", "least_change_taken_as_resolved": "0.65 eV"}}, "failed": {"barrier for electrons": "an error in a change of 1.63 eV, against a bar of 0.50 and 1.60 for predicting no change"}}, "known_limit": "Against 12 measured cases on GaN and SiC, ten of this method's conduction edges were within about 0.8 eV, as often high as low. MgO's was about 3 eV too low, and that of an oxide of Al and Ti 1.5 eV too high. So a change in the barrier for electrons between insulators was no better than predicting none.", "caveats": ["By our own rule, a cell is partly crystallised if its cations' strongest Bragg peak is over half a perfect crystal's. Glassy ones have 0.15 to 0.4 of it, and some lie between.", "The hybrid's gaps of these glasses can miss those of real films by about 2 eV either way. Silica's is 9.9 eV against a measured 8.9 (Afanas'ev and Stesmans, 2000), and MgO's barriers on GaN are 2.3 eV for holes and 0.1 for electrons, against a measured 1.2 and 2.8 (Supardan and colleagues, 2019)."], "against_photoemission": "This very pair wasn't compared. In the check's Al₂Hf₂O₇ on 4H-SiC, the insulator's conduction edge over the channel's valence edge is 0.24 eV below one group's measured value, and the barrier for holes is 1.01 eV above one group's measured value. In the check's HfO₂ on 4H-SiC, the insulator's conduction edge over the channel's valence edge is 0.23 eV above one group's measured value, and the barrier for holes is 0.57 eV above one group's measured value. This design may miss by another amount.", "quench_ps": 13.8, "partly_crystallised": false, "strongest_bragg_peak_of_the_cations": 0.36, "barriers_ev": {"electrons": 0.447, "holes": 2.361}, "r2scan_gap_at_one_k_point_ev": 1.985, "largest_force_left_ev_angstrom": 0.056, "structure_from_learned_potential": {"lattice_angstrom": [[9.228, 5.328, 0.0], [-9.228, 5.328, 0.0], [0.0, 0.0, 45.297]], "sites_fractional": [["Si", 0.9944, 0.4997, 0.607], ["Si", 0.1667, 0.8355, 0.6049], ["Si", 0.0002, 0.9989, 0.6067], ["Si", 0.167, 0.3333, 0.6054], ["Si", 0.3328, 0.6676, 0.605], ["Si", 0.3312, 0.1673, 0.6034], ["Si", 0.498, 0.4995, 0.6036], ["Si", 0.6647, 0.8322, 0.6037], ["Si", 0.497, 0.0001, 0.6045], ["Si", 0.6618, 0.3336, 0.6069], ["Si", 0.8298, 0.6666, 0.604], ["Si", 0.8299, 0.1657, 0.6083], ["C", 0.1644, 0.666, 0.5923], ["C", 0.332, 0.0009, 0.5906], ["C", 0.1646, 0.1668, 0.5911], ["C", 0.3318, 0.501, 0.5911], ["C", 0.4983, 0.8339, 0.5909], ["C", 0.4978, 0.3335, 0.5907], ["C", 0.6638, 0.666, 0.5902], ["C", 0.8325, 0.0007, 0.5923], ["C", 0.6652, 0.1671, 0.5925], ["C", 0.8301, 0.499, 0.5916], ["C", 0.9992, 0.8326, 0.5912], ["C", 0.998, 0.3331, 0.5932], ["Si", 0.1658, 0.6661, 0.5499], ["Si", 0.3332, 0.0002, 0.5491], ["Si", 0.1659, 0.1666, 0.5495], ["Si", 0.3328, 0.5001, 0.5493], ["Si", 0.4998, 0.8336, 0.5492], ["Si", 0.4999, 0.3334, 0.5492], ["Si", 0.6662, 0.6665, 0.5489], ["Si", 0.8335, 0.0007, 0.5501], ["Si", 0.6669, 0.1669, 0.5502], ["Si", 0.8329, 0.4995, 0.5499], ["Si", 0.9999, 0.8333, 0.5496], ["Si", 0.9992, 0.333, 0.5505], ["C", 0.1667, 0.5, 0.5356], ["C", 0.3333, 0.8333, 0.5356], ["C", 0.1667, 1.0, 0.5356], ["C", 0.3333, 0.3333, 0.5356], ["C", 0.5, 0.6667, 0.5356], ["C", 0.5, 0.1667, 0.5356], ["C", 0.6667, 0.5, 0.5356], ["C", 0.8333, 0.8333, 0.5356], ["C", 0.6667, 1.0, 0.5356], ["C", 0.8333, 0.3333, 0.5356], ["C", 0.0, 0.6667, 0.5356], ["C", 0.0, 0.1667, 0.5356], ["Si", 0.1667, 0.5, 0.4938], ["Si", 0.3333, 0.8333, 0.4938], ["Si", 0.1667, 1.0, 0.4938], ["Si", 0.3333, 0.3333, 0.4938], ["Si", 0.5, 0.6667, 0.4938], ["Si", 0.5, 0.1667, 0.4938], ["Si", 0.6667, 0.5, 0.4938], ["Si", 0.8333, 0.8333, 0.4938], ["Si", 0.6667, 1.0, 0.4938], ["Si", 0.8333, 0.3333, 0.4938], ["Si", 0.0, 0.6667, 0.4938], ["Si", 0.0, 0.1667, 0.4938], ["C", 0.1667, 0.6667, 0.4799], ["C", 0.3333, 0.0, 0.4799], ["C", 0.1667, 0.1667, 0.4799], ["C", 0.3333, 0.5, 0.4799], ["C", 0.5, 0.8333, 0.4799], ["C", 0.5, 0.3333, 0.4799], ["C", 0.6667, 0.6667, 0.4799], ["C", 0.8333, 0.0, 0.4799], ["C", 0.6667, 0.1667, 0.4799], ["C", 0.8333, 0.5, 0.4799], ["C", 0.0, 0.8333, 0.4799], ["C", 0.0, 0.3333, 0.4799], ["Si", 0.1667, 0.6667, 0.4382], ["Si", 0.3333, 0.0, 0.4382], ["Si", 0.1667, 0.1667, 0.4382], ["Si", 0.3333, 0.5, 0.4382], ["Si", 0.5, 0.8333, 0.4382], ["Si", 0.5, 0.3333, 0.4382], ["Si", 0.6667, 0.6667, 0.4382], ["Si", 0.8333, 0.0, 0.4382], ["Si", 0.6667, 0.1667, 0.4382], ["Si", 0.8333, 0.5, 0.4382], ["Si", 0.0, 0.8333, 0.4382], ["Si", 0.0, 0.3333, 0.4382], ["C", 1.0, 0.5, 0.4245], ["C", 0.1667, 0.8333, 0.4245], ["C", 0.0, 0.0, 0.4245], ["C", 0.1667, 0.3333, 0.4245], ["C", 0.3333, 0.6667, 0.4245], ["C", 0.3333, 0.1667, 0.4245], ["C", 0.5, 0.5, 0.4245], ["C", 0.6667, 0.8333, 0.4245], ["C", 0.5, 1.0, 0.4245], ["C", 0.6667, 0.3333, 0.4245], ["C", 0.8333, 0.6667, 0.4245], ["C", 0.8333, 0.1667, 0.4245], ["Si", 1.0, 0.5, 0.3826], ["Si", 0.1667, 0.8333, 0.3826], ["Si", 0.0, 0.0, 0.3826], ["Si", 0.1667, 0.3333, 0.3826], ["Si", 0.3333, 0.6667, 0.3826], ["Si", 0.3333, 0.1667, 0.3826], ["Si", 0.5, 0.5, 0.3826], ["Si", 0.6667, 0.8333, 0.3826], ["Si", 0.5, 1.0, 0.3826], ["Si", 0.6667, 0.3333, 0.3826], ["Si", 0.8333, 0.6667, 0.3826], ["Si", 0.8333, 0.1667, 0.3826], ["C", 0.1667, 0.6667, 0.3687], ["C", 0.3333, 0.0, 0.3687], ["C", 0.1667, 0.1667, 0.3687], ["C", 0.3333, 0.5, 0.3687], ["C", 0.5, 0.8333, 0.3687], ["C", 0.5, 0.3333, 0.3687], ["C", 0.6667, 0.6667, 0.3687], ["C", 0.8333, 0.0, 0.3687], ["C", 0.6667, 0.1667, 0.3687], ["C", 0.8333, 0.5, 0.3687], ["C", 0.0, 0.8333, 0.3687], ["C", 0.0, 0.3333, 0.3687], ["H", 0.1667, 0.6667, 0.3451], ["H", 0.3333, 0.0, 0.3451], ["H", 0.1667, 0.1667, 0.3451], ["H", 0.3333, 0.5, 0.3451], ["H", 0.5, 0.8333, 0.3451], ["H", 0.5, 0.3333, 0.3451], ["H", 0.6667, 0.6667, 0.3451], ["H", 0.8333, 0.0, 0.3451], ["H", 0.6667, 0.1667, 0.3451], ["H", 0.8333, 0.5, 0.3451], ["H", 0.0, 0.8333, 0.3451], ["H", 0.0, 0.3333, 0.3451], ["Si", 0.9978, 0.4991, 0.9984], ["Si", 0.1715, 0.8397, 0.9979], ["Si", 0.0012, 0.0005, 0.9988], ["Si", 0.1664, 0.3322, 0.998], ["Si", 0.3347, 0.6686, 0.0081], ["Si", 0.3366, 0.1714, 0.9993], ["Si", 0.5022, 0.4999, 0.9989], ["Si", 0.666, 0.8325, 0.9986], ["Si", 0.5021, 0.0044, 0.0005], ["Si", 0.6704, 0.3387, 0.9993], ["Si", 0.8385, 0.6703, 0.9999], ["Si", 0.831, 0.1652, 0.9986], ["C", 0.1662, 0.6681, 0.0125], ["C", 0.3353, 0.0032, 0.0135], ["C", 0.1681, 0.1691, 0.0133], ["C", 0.3339, 0.4999, 0.0131], ["C", 0.5015, 0.8358, 0.0144], ["C", 0.5027, 0.3362, 0.0138], ["C", 0.6672, 0.6674, 0.013], ["C", 0.8322, 0.9997, 0.0129], ["C", 0.6687, 0.17, 0.0137], ["C", 0.8365, 0.5026, 0.0141], ["C", 0.0049, 0.8364, 0.0137], ["C", 0.0002, 0.3331, 0.0123], ["Si", 0.1653, 0.6669, 0.0558], ["Si", 0.3332, 0.0011, 0.0552], ["Si", 0.1665, 0.1668, 0.055], ["Si", 0.3333, 0.4988, 0.056], ["Si", 0.5011, 0.8345, 0.0565], ["Si", 0.5009, 0.3339, 0.0553], ["Si", 0.6672, 0.6668, 0.055], ["Si", 0.8333, 0.9999, 0.0549], ["Si", 0.6673, 0.1678, 0.0553], ["Si", 0.8337, 0.5, 0.0554], ["Si", 0.0012, 0.8344, 0.0551], ["Si", 0.9994, 0.3324, 0.0548], ["C", 0.1667, 0.5, 0.0694], ["C", 0.3333, 0.8333, 0.0694], ["C", 0.1667, 1.0, 0.0694], ["C", 0.3333, 0.3333, 0.0694], ["C", 0.5, 0.6667, 0.0694], ["C", 0.5, 0.1667, 0.0694], ["C", 0.6667, 0.5, 0.0694], ["C", 0.8333, 0.8333, 0.0694], ["C", 0.6667, 1.0, 0.0694], ["C", 0.8333, 0.3333, 0.0694], ["C", 0.0, 0.6667, 0.0694], ["C", 0.0, 0.1667, 0.0694], ["Si", 0.1667, 0.5, 0.1112], ["Si", 0.3333, 0.8333, 0.1112], ["Si", 0.1667, 1.0, 0.1112], ["Si", 0.3333, 0.3333, 0.1112], ["Si", 0.5, 0.6667, 0.1112], ["Si", 0.5, 0.1667, 0.1112], ["Si", 0.6667, 0.5, 0.1112], ["Si", 0.8333, 0.8333, 0.1112], ["Si", 0.6667, 1.0, 0.1112], ["Si", 0.8333, 0.3333, 0.1112], ["Si", 0.0, 0.6667, 0.1112], ["Si", 0.0, 0.1667, 0.1112], ["C", 0.1667, 0.6667, 0.1251], ["C", 0.3333, 0.0, 0.1251], ["C", 0.1667, 0.1667, 0.1251], ["C", 0.3333, 0.5, 0.1251], ["C", 0.5, 0.8333, 0.1251], ["C", 0.5, 0.3333, 0.1251], ["C", 0.6667, 0.6667, 0.1251], ["C", 0.8333, 0.0, 0.1251], ["C", 0.6667, 0.1667, 0.1251], ["C", 0.8333, 0.5, 0.1251], ["C", 0.0, 0.8333, 0.1251], ["C", 0.0, 0.3333, 0.1251], ["Si", 0.1667, 0.6667, 0.1668], ["Si", 0.3333, 0.0, 0.1668], ["Si", 0.1667, 0.1667, 0.1668], ["Si", 0.3333, 0.5, 0.1668], ["Si", 0.5, 0.8333, 0.1668], ["Si", 0.5, 0.3333, 0.1668], ["Si", 0.6667, 0.6667, 0.1668], ["Si", 0.8333, 0.0, 0.1668], ["Si", 0.6667, 0.1667, 0.1668], ["Si", 0.8333, 0.5, 0.1668], ["Si", 0.0, 0.8333, 0.1668], ["Si", 0.0, 0.3333, 0.1668], ["C", 1.0, 0.5, 0.1805], ["C", 0.1667, 0.8333, 0.1805], ["C", 0.0, 0.0, 0.1805], ["C", 0.1667, 0.3333, 0.1805], ["C", 0.3333, 0.6667, 0.1805], ["C", 0.3333, 0.1667, 0.1805], ["C", 0.5, 0.5, 0.1805], ["C", 0.6667, 0.8333, 0.1805], ["C", 0.5, 1.0, 0.1805], ["C", 0.6667, 0.3333, 0.1805], ["C", 0.8333, 0.6667, 0.1805], ["C", 0.8333, 0.1667, 0.1805], ["Si", 1.0, 0.5, 0.2223], ["Si", 0.1667, 0.8333, 0.2223], ["Si", 0.0, 0.0, 0.2223], ["Si", 0.1667, 0.3333, 0.2223], ["Si", 0.3333, 0.6667, 0.2223], ["Si", 0.3333, 0.1667, 0.2223], ["Si", 0.5, 0.5, 0.2223], ["Si", 0.6667, 0.8333, 0.2223], ["Si", 0.5, 1.0, 0.2223], ["Si", 0.6667, 0.3333, 0.2223], ["Si", 0.8333, 0.6667, 0.2223], ["Si", 0.8333, 0.1667, 0.2223], ["C", 0.1667, 0.6667, 0.2363], ["C", 0.3333, 0.0, 0.2363], ["C", 0.1667, 0.1667, 0.2363], ["C", 0.3333, 0.5, 0.2363], ["C", 0.5, 0.8333, 0.2363], ["C", 0.5, 0.3333, 0.2363], ["C", 0.6667, 0.6667, 0.2363], ["C", 0.8333, 0.0, 0.2363], ["C", 0.6667, 0.1667, 0.2363], ["C", 0.8333, 0.5, 0.2363], ["C", 0.0, 0.8333, 0.2363], ["C", 0.0, 0.3333, 0.2363], ["H", 0.1667, 0.6667, 0.2599], ["H", 0.3333, 0.0, 0.2599], ["H", 0.1667, 0.1667, 0.2599], ["H", 0.3333, 0.5, 0.2599], ["H", 0.5, 0.8333, 0.2599], ["H", 0.5, 0.3333, 0.2599], ["H", 0.6667, 0.6667, 0.2599], ["H", 0.8333, 0.0, 0.2599], ["H", 0.6667, 0.1667, 0.2599], ["H", 0.8333, 0.5, 0.2599], ["H", 0.0, 0.8333, 0.2599], ["H", 0.0, 0.3333, 0.2599], ["O", 0.1787, 0.8636, 0.7011], ["Hf", 0.6667, 0.6547, 0.6701], ["Ca", 0.9951, 0.9491, 0.8091], ["Ca", 0.8797, 0.0244, 0.6751], ["O", 0.2217, 0.0195, 0.8256], ["Ca", 0.3452, 0.3328, 0.8015], ["O", 0.179, 0.3375, 0.9619], ["O", 0.9997, 0.9992, 0.9634], ["O", 0.3904, 0.0806, 0.8789], ["O", 0.737, 0.9074, 0.7978], ["O", 0.517, 0.2818, 0.7816], ["O", 0.5053, 0.8962, 0.7551], ["O", 0.3482, 0.181, 0.6955], ["O", 0.6512, 0.3349, 0.6422], ["Hf", 0.6604, 0.9999, 0.8263], ["O", 0.4688, 0.5597, 0.8166], ["O", 0.8252, 0.1651, 0.6446], ["O", 0.3318, 0.1683, 0.6403], ["Hf", 0.4946, 0.8292, 0.6689], ["Ca", 0.7271, 0.8821, 0.7446], ["O", 0.3245, 0.0222, 0.7481], ["O", 0.4883, 0.4872, 0.963], ["O", 0.9967, 0.4953, 0.9623], ["O", 0.3349, 0.4869, 0.9079], ["Ca", 0.0038, 0.8321, 0.9347], ["O", 0.8181, 0.7097, 0.8987], ["Ca", 0.7585, 0.2161, 0.7496], ["Ca", 0.4016, 0.0377, 0.7965], ["O", 0.097, 0.7211, 0.886], ["O", 0.6455, 0.8478, 0.856], ["O", 0.8221, 0.1638, 0.9619], ["O", 0.3448, 0.1822, 0.9635], ["Ca", 0.7469, 0.555, 0.7402], ["O", 0.6862, 0.3535, 0.9635], ["O", 0.4968, 0.4969, 0.6406], ["O", 0.4977, 0.4944, 0.6953], ["Hf", 0.5967, 0.2575, 0.881], ["Hf", 0.3188, 0.0054, 0.6704], ["O", 0.643, 0.8307, 0.9632], ["O", 0.0348, 0.0191, 0.7111], ["O", 0.6369, 0.3071, 0.7223], ["Hf", 0.0757, 0.2056, 0.7345], ["O", 0.2723, 0.607, 0.7533], ["Ca", 0.4352, 0.715, 0.7913], ["Ca", 0.6961, 0.6718, 0.8042], ["O", 0.0284, 0.3327, 0.7599], ["O", 0.5681, 0.6353, 0.7536], ["Ca", 0.9964, 0.152, 0.9295], ["Hf", 0.4421, 0.2342, 0.7388], ["Ca", 0.4645, 0.5025, 0.8661], ["Hf", 0.393, 0.5387, 0.729], ["Hf", 0.3325, 0.8277, 0.7314], ["O", 0.1796, 0.8489, 0.6413], ["Hf", 0.8181, 0.8689, 0.8749], ["Hf", 0.7385, 0.3476, 0.8154], ["Ca", 0.7774, 0.313, 0.6756], ["O", 0.4994, 0.3534, 0.9049], ["Hf", 0.8326, 0.3334, 0.9342], ["O", 0.3294, 0.3432, 0.7483], ["Ca", 0.3309, 0.8481, 0.8687], ["O", 0.8446, 0.6746, 0.9646], ["O", 0.7891, 0.4401, 0.8999], ["O", 0.4489, 0.8885, 0.8231], ["O", 0.1036, 0.0839, 0.7664], ["O", 0.8163, 0.6688, 0.64], ["O", 0.689, 0.1852, 0.8494], ["O", 0.342, 0.6733, 0.6418], ["O", 0.8581, 0.7393, 0.8414], ["O", 0.8928, 0.7901, 0.7615], ["O", 0.3535, 0.6836, 0.7002], ["Ca", 0.1542, 0.5019, 0.673], ["O", 0.5086, 0.0009, 0.965], ["O", 0.1897, 0.3425, 0.6418], ["O", 0.7908, 0.9677, 0.9099], ["O", 0.1366, 0.7492, 0.7548], ["O", 0.2068, 0.355, 0.7007], ["O", 0.9876, 0.5036, 0.6435], ["O", 0.809, 0.6688, 0.6984], ["O", 0.4786, 0.9846, 0.6413], ["O", 0.8642, 0.1232, 0.7212], ["O", 0.8474, 0.4552, 0.7737], ["Hf", 0.9034, 0.6085, 0.8688], ["O", 0.6487, 0.8143, 0.6934], ["Ca", 0.3615, 0.0259, 0.9327], ["Hf", 0.0819, 0.912, 0.7406], ["O", 0.1944, 0.1389, 0.9106], ["O", 0.9964, 0.3512, 0.913], ["O", 0.9862, 0.5011, 0.711], ["O", 0.4572, 0.9646, 0.6952], ["Hf", 0.0427, 0.5254, 0.7528], ["Ca", 0.9944, 0.693, 0.6721], ["Ca", 0.6793, 0.5378, 0.9332], ["O", 0.6476, 0.1558, 0.9146], ["O", 0.0084, 0.9979, 0.6418], ["O", 0.9158, 0.4897, 0.8356], ["O", 0.183, 0.843, 0.962], ["Ca", 0.1882, 0.5618, 0.9252], ["O", 0.4298, 0.843, 0.9122], ["Hf", 0.3368, 0.3353, 0.9323], ["O", 0.6851, 0.1535, 0.795], ["Hf", 0.6171, 0.9542, 0.9322], ["Hf", 0.2176, 0.1126, 0.865], ["Hf", 0.3401, 0.331, 0.6685], ["O", 0.2912, 0.299, 0.8491], ["O", 0.998, 0.0297, 0.8582], ["O", 0.6267, 0.3987, 0.8449], ["O", 0.652, 0.8182, 0.6405]]}, "structure_after_r2scan": {"lattice_angstrom": [[9.228, 5.328, 0.0], [-9.228, 5.328, 0.0], [0.0, 0.0, 45.297]], "sites_fractional": [["Si", 0.9951, 0.4988, 0.6068], ["Si", 0.1663, 0.8343, 0.6047], ["Si", 0.0002, 0.998, 0.6065], ["Si", 0.1676, 0.3318, 0.6053], ["Si", 0.3324, 0.6662, 0.6048], ["Si", 0.3314, 0.1655, 0.6033], ["Si", 0.4978, 0.4978, 0.6036], ["Si", 0.6649, 0.831, 0.6038], ["Si", 0.4973, 0.9987, 0.6046], ["Si", 0.6625, 0.3329, 0.6068], ["Si", 0.8301, 0.6657, 0.604], ["Si", 0.8305, 0.1648, 0.6082], ["C", 0.1645, 0.6652, 0.5922], ["C", 0.3324, 0.9996, 0.5907], ["C", 0.165, 0.1656, 0.591], ["C", 0.332, 0.4999, 0.5911], ["C", 0.4985, 0.8328, 0.591], ["C", 0.4979, 0.3322, 0.5907], ["C", 0.6637, 0.6648, 0.5904], ["C", 0.8324, 0.9996, 0.5924], ["C", 0.6652, 0.1661, 0.5926], ["C", 0.8305, 0.4984, 0.5916], ["C", 0.999, 0.8318, 0.5912], ["C", 0.9987, 0.3322, 0.5933], ["Si", 0.1658, 0.666, 0.5499], ["Si", 0.3332, 0.0, 0.5491], ["Si", 0.1659, 0.1664, 0.5495], ["Si", 0.3329, 0.4999, 0.5494], ["Si", 0.4998, 0.8334, 0.5493], ["Si", 0.4999, 0.3331, 0.5493], ["Si", 0.6661, 0.6662, 0.549], ["Si", 0.8334, 0.0004, 0.5502], ["Si", 0.6668, 0.1666, 0.5503], ["Si", 0.8329, 0.4993, 0.5499], ["Si", 0.9999, 0.833, 0.5496], ["Si", 0.9994, 0.3328, 0.5505], ["C", 0.1667, 0.5, 0.5356], ["C", 0.3333, 0.8333, 0.5356], ["C", 0.1667, 1.0, 0.5356], ["C", 0.3333, 0.3333, 0.5356], ["C", 0.5, 0.6667, 0.5356], ["C", 0.5, 0.1667, 0.5356], ["C", 0.6667, 0.5, 0.5356], ["C", 0.8333, 0.8333, 0.5356], ["C", 0.6667, 1.0, 0.5356], ["C", 0.8333, 0.3333, 0.5356], ["C", 0.0, 0.6667, 0.5356], ["C", 0.0, 0.1667, 0.5356], ["Si", 0.1667, 0.5, 0.4938], ["Si", 0.3333, 0.8333, 0.4938], ["Si", 0.1667, 1.0, 0.4938], ["Si", 0.3333, 0.3333, 0.4938], ["Si", 0.5, 0.6667, 0.4938], ["Si", 0.5, 0.1667, 0.4938], ["Si", 0.6667, 0.5, 0.4938], ["Si", 0.8333, 0.8333, 0.4938], ["Si", 0.6667, 1.0, 0.4938], ["Si", 0.8333, 0.3333, 0.4938], ["Si", 0.0, 0.6667, 0.4938], ["Si", 0.0, 0.1667, 0.4938], ["C", 0.1667, 0.6667, 0.4799], ["C", 0.3333, 0.0, 0.4799], ["C", 0.1667, 0.1667, 0.4799], ["C", 0.3333, 0.5, 0.4799], ["C", 0.5, 0.8333, 0.4799], ["C", 0.5, 0.3333, 0.4799], ["C", 0.6667, 0.6667, 0.4799], ["C", 0.8333, 0.0, 0.4799], ["C", 0.6667, 0.1667, 0.4799], ["C", 0.8333, 0.5, 0.4799], ["C", 0.0, 0.8333, 0.4799], ["C", 0.0, 0.3333, 0.4799], ["Si", 0.1667, 0.6667, 0.4382], ["Si", 0.3333, 0.0, 0.4382], ["Si", 0.1667, 0.1667, 0.4382], ["Si", 0.3333, 0.5, 0.4382], ["Si", 0.5, 0.8333, 0.4382], ["Si", 0.5, 0.3333, 0.4382], ["Si", 0.6667, 0.6667, 0.4382], ["Si", 0.8333, 0.0, 0.4382], ["Si", 0.6667, 0.1667, 0.4382], ["Si", 0.8333, 0.5, 0.4382], ["Si", 0.0, 0.8333, 0.4382], ["Si", 0.0, 0.3333, 0.4382], ["C", 1.0, 0.5, 0.4245], ["C", 0.1667, 0.8333, 0.4245], ["C", 0.0, 0.0, 0.4245], ["C", 0.1667, 0.3333, 0.4245], ["C", 0.3333, 0.6667, 0.4245], ["C", 0.3333, 0.1667, 0.4245], ["C", 0.5, 0.5, 0.4245], ["C", 0.6667, 0.8333, 0.4245], ["C", 0.5, 1.0, 0.4245], ["C", 0.6667, 0.3333, 0.4245], ["C", 0.8333, 0.6667, 0.4245], ["C", 0.8333, 0.1667, 0.4245], ["Si", 1.0, 0.5, 0.3826], ["Si", 0.1667, 0.8333, 0.3826], ["Si", 0.0, 0.0, 0.3826], ["Si", 0.1667, 0.3333, 0.3826], ["Si", 0.3333, 0.6667, 0.3826], ["Si", 0.3333, 0.1667, 0.3826], ["Si", 0.5, 0.5, 0.3826], ["Si", 0.6667, 0.8333, 0.3826], ["Si", 0.5, 1.0, 0.3826], ["Si", 0.6667, 0.3333, 0.3826], ["Si", 0.8333, 0.6667, 0.3826], ["Si", 0.8333, 0.1667, 0.3826], ["C", 0.1667, 0.6667, 0.3687], ["C", 0.3333, 0.0, 0.3687], ["C", 0.1667, 0.1667, 0.3687], ["C", 0.3333, 0.5, 0.3687], ["C", 0.5, 0.8333, 0.3687], ["C", 0.5, 0.3333, 0.3687], ["C", 0.6667, 0.6667, 0.3687], ["C", 0.8333, 0.0, 0.3687], ["C", 0.6667, 0.1667, 0.3687], ["C", 0.8333, 0.5, 0.3687], ["C", 0.0, 0.8333, 0.3687], ["C", 0.0, 0.3333, 0.3687], ["H", 0.1667, 0.6667, 0.3451], ["H", 0.3333, 0.0, 0.3451], ["H", 0.1667, 0.1667, 0.3451], ["H", 0.3333, 0.5, 0.3451], ["H", 0.5, 0.8333, 0.3451], ["H", 0.5, 0.3333, 0.3451], ["H", 0.6667, 0.6667, 0.3451], ["H", 0.8333, 0.0, 0.3451], ["H", 0.6667, 0.1667, 0.3451], ["H", 0.8333, 0.5, 0.3451], ["H", 0.0, 0.8333, 0.3451], ["H", 0.0, 0.3333, 0.3451], ["Si", 0.9974, 0.4976, 0.9983], ["Si", 0.1709, 0.8381, 0.998], ["Si", 0.0008, 0.0001, 0.9993], ["Si", 0.1663, 0.3307, 0.9983], ["Si", 0.3349, 0.6677, 0.0078], ["Si", 0.3363, 0.1697, 0.9996], ["Si", 0.5022, 0.4986, 0.999], ["Si", 0.6659, 0.8309, 0.9991], ["Si", 0.5021, 0.0028, 0.0006], ["Si", 0.6699, 0.3372, 0.9993], ["Si", 0.8375, 0.6689, 0.0], ["Si", 0.8308, 0.1638, 0.9989], ["C", 0.1659, 0.6665, 0.0124], ["C", 0.3352, 0.0018, 0.0135], ["C", 0.1682, 0.168, 0.0135], ["C", 0.3339, 0.499, 0.013], ["C", 0.5014, 0.8347, 0.0146], ["C", 0.5025, 0.3348, 0.0139], ["C", 0.6669, 0.666, 0.0131], ["C", 0.8319, 0.9988, 0.0132], ["C", 0.6685, 0.1688, 0.0137], ["C", 0.8362, 0.5016, 0.014], ["C", 0.0041, 0.8352, 0.0137], ["C", 0.0001, 0.3319, 0.0123], ["Si", 0.1655, 0.6666, 0.0558], ["Si", 0.3332, 0.0008, 0.0552], ["Si", 0.1664, 0.1666, 0.055], ["Si", 0.3334, 0.4989, 0.056], ["Si", 0.5009, 0.8341, 0.0565], ["Si", 0.5011, 0.3337, 0.0552], ["Si", 0.6671, 0.6663, 0.055], ["Si", 0.8332, 0.9997, 0.055], ["Si", 0.6671, 0.1677, 0.0552], ["Si", 0.8336, 0.4997, 0.0552], ["Si", 0.0012, 0.8342, 0.0551], ["Si", 0.9992, 0.3321, 0.0547], ["C", 0.1667, 0.5, 0.0694], ["C", 0.3333, 0.8333, 0.0694], ["C", 0.1667, 1.0, 0.0694], ["C", 0.3333, 0.3333, 0.0694], ["C", 0.5, 0.6667, 0.0694], ["C", 0.5, 0.1667, 0.0694], ["C", 0.6667, 0.5, 0.0694], ["C", 0.8333, 0.8333, 0.0694], ["C", 0.6667, 1.0, 0.0694], ["C", 0.8333, 0.3333, 0.0694], ["C", 0.0, 0.6667, 0.0694], ["C", 0.0, 0.1667, 0.0694], ["Si", 0.1667, 0.5, 0.1112], ["Si", 0.3333, 0.8333, 0.1112], ["Si", 0.1667, 1.0, 0.1112], ["Si", 0.3333, 0.3333, 0.1112], ["Si", 0.5, 0.6667, 0.1112], ["Si", 0.5, 0.1667, 0.1112], ["Si", 0.6667, 0.5, 0.1112], ["Si", 0.8333, 0.8333, 0.1112], ["Si", 0.6667, 1.0, 0.1112], ["Si", 0.8333, 0.3333, 0.1112], ["Si", 0.0, 0.6667, 0.1112], ["Si", 0.0, 0.1667, 0.1112], ["C", 0.1667, 0.6667, 0.1251], ["C", 0.3333, 0.0, 0.1251], ["C", 0.1667, 0.1667, 0.1251], ["C", 0.3333, 0.5, 0.1251], ["C", 0.5, 0.8333, 0.1251], ["C", 0.5, 0.3333, 0.1251], ["C", 0.6667, 0.6667, 0.1251], ["C", 0.8333, 0.0, 0.1251], ["C", 0.6667, 0.1667, 0.1251], ["C", 0.8333, 0.5, 0.1251], ["C", 0.0, 0.8333, 0.1251], ["C", 0.0, 0.3333, 0.1251], ["Si", 0.1667, 0.6667, 0.1668], ["Si", 0.3333, 0.0, 0.1668], ["Si", 0.1667, 0.1667, 0.1668], ["Si", 0.3333, 0.5, 0.1668], ["Si", 0.5, 0.8333, 0.1668], ["Si", 0.5, 0.3333, 0.1668], ["Si", 0.6667, 0.6667, 0.1668], ["Si", 0.8333, 0.0, 0.1668], ["Si", 0.6667, 0.1667, 0.1668], ["Si", 0.8333, 0.5, 0.1668], ["Si", 0.0, 0.8333, 0.1668], ["Si", 0.0, 0.3333, 0.1668], ["C", 1.0, 0.5, 0.1805], ["C", 0.1667, 0.8333, 0.1805], ["C", 0.0, 0.0, 0.1805], ["C", 0.1667, 0.3333, 0.1805], ["C", 0.3333, 0.6667, 0.1805], ["C", 0.3333, 0.1667, 0.1805], ["C", 0.5, 0.5, 0.1805], ["C", 0.6667, 0.8333, 0.1805], ["C", 0.5, 1.0, 0.1805], ["C", 0.6667, 0.3333, 0.1805], ["C", 0.8333, 0.6667, 0.1805], ["C", 0.8333, 0.1667, 0.1805], ["Si", 1.0, 0.5, 0.2223], ["Si", 0.1667, 0.8333, 0.2223], ["Si", 0.0, 0.0, 0.2223], ["Si", 0.1667, 0.3333, 0.2223], ["Si", 0.3333, 0.6667, 0.2223], ["Si", 0.3333, 0.1667, 0.2223], ["Si", 0.5, 0.5, 0.2223], ["Si", 0.6667, 0.8333, 0.2223], ["Si", 0.5, 1.0, 0.2223], ["Si", 0.6667, 0.3333, 0.2223], ["Si", 0.8333, 0.6667, 0.2223], ["Si", 0.8333, 0.1667, 0.2223], ["C", 0.1667, 0.6667, 0.2363], ["C", 0.3333, 0.0, 0.2363], ["C", 0.1667, 0.1667, 0.2363], ["C", 0.3333, 0.5, 0.2363], ["C", 0.5, 0.8333, 0.2363], ["C", 0.5, 0.3333, 0.2363], ["C", 0.6667, 0.6667, 0.2363], ["C", 0.8333, 0.0, 0.2363], ["C", 0.6667, 0.1667, 0.2363], ["C", 0.8333, 0.5, 0.2363], ["C", 0.0, 0.8333, 0.2363], ["C", 0.0, 0.3333, 0.2363], ["H", 0.1667, 0.6667, 0.2599], ["H", 0.3333, 0.0, 0.2599], ["H", 0.1667, 0.1667, 0.2599], ["H", 0.3333, 0.5, 0.2599], ["H", 0.5, 0.8333, 0.2599], ["H", 0.5, 0.3333, 0.2599], ["H", 0.6667, 0.6667, 0.2599], ["H", 0.8333, 0.0, 0.2599], ["H", 0.6667, 0.1667, 0.2599], ["H", 0.8333, 0.5, 0.2599], ["H", 0.0, 0.8333, 0.2599], ["H", 0.0, 0.3333, 0.2599], ["O", 0.1789, 0.8558, 0.7008], ["Hf", 0.6657, 0.6477, 0.6701], ["Ca", 0.9949, 0.9424, 0.8089], ["Ca", 0.876, 0.0181, 0.6744], ["O", 0.2286, 0.0295, 0.8244], ["Ca", 0.3513, 0.3192, 0.8031], ["O", 0.179, 0.3351, 0.962], ["O", 0.9991, 0.0005, 0.964], ["O", 0.3876, 0.0714, 0.8793], ["O", 0.7368, 0.8953, 0.7983], ["O", 0.5222, 0.2712, 0.7815], ["O", 0.5023, 0.8872, 0.7554], ["O", 0.3482, 0.1741, 0.6955], ["O", 0.6535, 0.3352, 0.6422], ["Hf", 0.6599, 0.9894, 0.8263], ["O", 0.4708, 0.5507, 0.817], ["O", 0.8264, 0.1639, 0.6445], ["O", 0.3326, 0.1643, 0.6403], ["Hf", 0.4933, 0.8226, 0.6687], ["Ca", 0.7268, 0.8717, 0.7443], ["O", 0.3226, 0.0138, 0.748], ["O", 0.4894, 0.4849, 0.963], ["O", 0.995, 0.4922, 0.9621], ["O", 0.3343, 0.4822, 0.9083], ["Ca", 0.0019, 0.8355, 0.9359], ["O", 0.8251, 0.7057, 0.8992], ["Ca", 0.757, 0.2066, 0.7491], ["Ca", 0.4005, 0.0249, 0.7958], ["O", 0.1032, 0.7075, 0.8847], ["O", 0.6443, 0.8412, 0.8571], ["O", 0.8214, 0.1607, 0.9619], ["O", 0.3445, 0.179, 0.9637], ["Ca", 0.7446, 0.5444, 0.7399], ["O", 0.6845, 0.3495, 0.9634], ["O", 0.4957, 0.4931, 0.6407], ["O", 0.4976, 0.4857, 0.6956], ["Hf", 0.5943, 0.2493, 0.8809], ["Hf", 0.3192, 0.9999, 0.6701], ["O", 0.6434, 0.8276, 0.9637], ["O", 0.0328, 0.0085, 0.7105], ["O", 0.6358, 0.2981, 0.7221], ["Hf", 0.0736, 0.1949, 0.7341], ["O", 0.2704, 0.597, 0.7532], ["Ca", 0.4344, 0.7024, 0.791], ["Ca", 0.6976, 0.6613, 0.8038], ["O", 0.0278, 0.3228, 0.7595], ["O", 0.5656, 0.6255, 0.7538], ["Ca", 0.9968, 0.1499, 0.9297], ["Hf", 0.4412, 0.2247, 0.7384], ["Ca", 0.4618, 0.4959, 0.8664], ["Hf", 0.3902, 0.527, 0.7292], ["Hf", 0.3309, 0.8173, 0.731], ["O", 0.1782, 0.8465, 0.6411], ["Hf", 0.8186, 0.8612, 0.8752], ["Hf", 0.7285, 0.3322, 0.8148], ["Ca", 0.7817, 0.3133, 0.6749], ["O", 0.498, 0.3464, 0.9052], ["Hf", 0.8316, 0.3294, 0.9345], ["O", 0.3302, 0.3328, 0.7489], ["Ca", 0.3405, 0.8411, 0.8695], ["O", 0.8426, 0.6726, 0.9646], ["O", 0.7866, 0.4334, 0.8994], ["O", 0.4489, 0.8774, 0.8229], ["O", 0.0988, 0.0719, 0.7659], ["O", 0.8171, 0.6681, 0.64], ["O", 0.6838, 0.1732, 0.8494], ["O", 0.3397, 0.6702, 0.6416], ["O", 0.8578, 0.7318, 0.8418], ["O", 0.8904, 0.779, 0.7614], ["O", 0.3541, 0.6747, 0.7001], ["Ca", 0.1548, 0.4959, 0.6724], ["O", 0.5089, 0.9971, 0.9651], ["O", 0.1904, 0.3387, 0.6418], ["O", 0.7934, 0.9605, 0.9103], ["O", 0.1345, 0.7389, 0.7544], ["O", 0.2066, 0.3475, 0.7009], ["O", 0.9894, 0.502, 0.6433], ["O", 0.8071, 0.6571, 0.6981], ["O", 0.4787, 0.9811, 0.6415], ["O", 0.8625, 0.1122, 0.7213], ["O", 0.8452, 0.4438, 0.7732], ["Hf", 0.9068, 0.6027, 0.869], ["O", 0.648, 0.8063, 0.6935], ["Ca", 0.3627, 0.0228, 0.9334], ["Hf", 0.0795, 0.9016, 0.7402], ["O", 0.1929, 0.1333, 0.9109], ["O", 0.9941, 0.3463, 0.9129], ["O", 0.9853, 0.4903, 0.7105], ["O", 0.4555, 0.9561, 0.6954], ["Hf", 0.0401, 0.5141, 0.7522], ["Ca", 0.9943, 0.6894, 0.6714], ["Ca", 0.6798, 0.5328, 0.9334], ["O", 0.6475, 0.1498, 0.9146], ["O", 0.0083, 0.997, 0.6417], ["O", 0.9031, 0.4793, 0.8355], ["O", 0.1814, 0.8411, 0.9622], ["Ca", 0.1864, 0.5576, 0.9248], ["O", 0.4324, 0.8371, 0.9132], ["Hf", 0.3369, 0.3315, 0.9329], ["O", 0.6889, 0.1421, 0.7949], ["Hf", 0.6198, 0.9505, 0.9328], ["Hf", 0.2173, 0.1085, 0.8652], ["Hf", 0.3401, 0.3249, 0.6682], ["O", 0.2837, 0.2949, 0.8502], ["O", 0.9987, 0.0201, 0.8583], ["O", 0.6081, 0.3759, 0.8437], ["O", 0.6519, 0.8158, 0.6406]]}, "definitions": "The barrier for holes is the channel's valence edge less the insulator's, and that for electrons is the insulator's conduction edge less the channel's. By our own rule, the glass's valence edge passes over one filled level for every 20 anions, which in oxides usually puts it 0.2 to 0.7 eV under the highest, and with nitrogen can put it further. Its conduction edge passes over up to as many empty levels that are spread over fewer than ten atoms.", "run_times": ["r²SCAN and HSE06 on the channel's crystal (8 atoms): 8 s on 16 vCPUs (Intel Xeon).", "melt, quench and vibrations of the glass with PET-MAD, 6 runs (105 atoms): 2,150 to 2,675 s each on 4 vCPUs (AMD EPYC).", "r²SCAN relaxation of the glass in the DFT code, 6 runs (105 atoms): 153 to 1,442 s each on 16 vCPUs (AMD EPYC, Intel Xeon).", "levels of the glass in the DFT code, once with HSE06 and twice with dielectric-dependent PBE0, 6 runs (105 atoms): 426 to 1,017 s each on 16 vCPUs (AMD EPYC, Intel Xeon).", "melt and quench of the insulator on the channel with PET-MAD, 10 runs (275 atoms): 620 to 1,022 s each on 16 vCPUs (AMD EPYC, Intel Xeon).", "r²SCAN relaxation of the stack in the DFT code, 10 runs (371 atoms): 249 to 514 s each on 16 vCPUs (AMD EPYC, Intel Xeon)."]}